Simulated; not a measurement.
{"formula": "FeSn(BO3)2", "space_group": "P-1", "property": "lattice thermal conductivity", "of": {"temperature_K": 600}, "method": {"name": "the phonons' Boltzmann equation with three-phonon, four-phonon and isotope scattering but none by spins, and wave-like tunnelling between branches, on forces from r²SCAN+U", "program": "The DFT code, phono3py 4.13 and FourPhonon 1.3, with our own scripts for the force constants", "known_error": "In our test of r²SCAN near 300 K on 44 crystals that are bonded in three dimensions, it lay typically 13% above single crystals' measured values and 50% above polycrystals', and one in ten was off by a factor of 2. None of those was a metal or a magnet, or held hydrogen."}, "notes": ["Those differ slightly, which adds to the error of any difference between the runs, and can by itself fail a check.", "The crystal is taken as perfectly ordered, and any mixing of its elements on one kind of site, as in a solid solution, would usually lower the conductivity, and greatly if their masses differ widely.", "The conductivity is a mean over directions, for the perfect lattice as it is at 0 K, whether or not that survives to this temperature.", "The force constants were fitted to the forces in 70 randomly displaced supercells, with Born charges found by perturbation theory with PBEsol+U, on the crystal as relaxed in that, with a U of 3.5 eV on Fe.", "The forces are those of the antiferromagnetic state that was calculated, at 0 K. Heat that the spins carry is left out, and so is their scattering of phonons. That scattering would lower the lattice's part, above all where the spins are disordered. In our test at 300 K, MnF₂, MnO and MnTe, and NiO and Fe₂O₃ with a U, came out at 0.7 to 1.4 times their measured conductivities, but Cr₂O₃ at 3.4 times.", "The strongest bonds set the cubic forces' share, which says little of a loosely held atom.", "The carriers' medians are weighted by the heat that each mode carries, and that of the free path needn't be the product of the other two. These medians follow whichever modes still carry the heat, so more scattering can raise them.", "Branches are counted from the lowest at each wavevector.", "The phonons' mesh has 1,089 wavevectors, and a listed mode's share of the heat is that of all its equivalent wavevectors together. The modes nearest Γ also stand for the longer waves that the mesh misses, so their shares, and those of the lowest frequencies, depend on the mesh.", "Tunnelling between branches is in the conductivity, and is left out of the shares of the heat and of the medians.", "An element's sites are numbered in the order in which the structure lists them.", "The heat capacity and the diffusivity too are the vibrations' alone.", "Wavevectors q are in the reciprocal axes of the conventional cell.", "The values leave out spin–orbit coupling.", "The remaining notes are on the crystal's structure and ground state.", "The crystal's structure is within 0.1 Å of space group R-3.", "In our tests on oxides, the gap in r²SCAN with a U missed measured ones by 0.5 eV on average, and was about as often too wide as too narrow.", "r²SCAN+U can choose the wrong magnetic order, or give one to a crystal that really has none.", "With a U, an order of the d orbitals can distort a crystal far more than it really does."], "structure": {"cell": {"a": 4.731, "b": 4.749, "c": 5.739, "alpha": 90.47, "beta": 113.99, "gamma": 119.7}, "sites": [["Fe", "1a", 0, 0, 0], ["Sn", "1g", 0, 0.5, 0.5], ["B", "2i", 0.4921, 0.2462, 0.7396], ["O", "2i", 0.2072, 0.9544, 0.742], ["O", "2i", 0.2133, 0.7464, 0.2599], ["O", "2i", 0.4835, 0.5314, 0.7401]], "relaxed_in": "r²SCAN+U (U = 2.5 eV on Fe)", "starting_structure": "a calculated one, made by putting other elements into a structure from the Materials Project or the Crystallography Open Database and relaxing it with the learned potential PET-OMat"}, "values": {"conductivity_W_per_m_K": 6.3, "conductivity_by_axis_W_per_m_K": {"a": 7.5, "b": 7.1, "c": 5.2}, "principal_conductivities_W_per_m_K": [4.4, 7.0, 7.5], "isotopically_pure_conductivity_W_per_m_K": 6.5, "conductivity_in_100_nm_grains_W_per_m_K": 4.8, "conductivity_by_axis_within_one_100_nm_grain_W_per_m_K": {"a": 5.8, "b": 5.5, "c": 3.9}, "frequency_below_which_heat_is_carried_in_100_nm_grains_cm-1": {"50%": 106, "90%": 276}, "percent_of_heat_by_the_lowest_three_branches_in_100_nm_grains": 78, "lattice_thermal_diffusivity_mm2_per_s": 1.8, "isochoric_heat_capacity_MJ_per_m3_K": 3.55, "heat_carriers": {"median_free_path_nm": 20, "median_speed_km_per_s": 3.6, "median_lifetime_ps": 5.1, "percent_of_heat_capacity_that_carries_half_the_heat": 1.0}, "frequency_below_which_heat_is_carried_cm-1": {"50%": 92, "90%": 240}, "percent_of_heat_by_frequency_cm-1": {"0 to 50": 19, "50 to 100": 37, "100 to 150": 26, "150 to 200": 5, "200 to 250": 4, "250 to 300": 3, "300 to 350": 1, "350 to 400": 2, "over 400": 4}, "percent_of_heat_by_branch": {"1": 23, "2": 33, "3": 27, "4": 1, "5": 2, "6": 1, "7 to 30": 12}, "modes_that_carry_the_most_heat": [{"branch": 3, "at": "q = (0, 0, 1/9)", "equivalent_wavevectors": 2, "frequency_cm-1": 46, "speed_km_per_s": 6.2, "lifetime_ps": 41, "percent_of_heat": 3.6}, {"branch": 2, "at": "q = (1/11, −1/11, 0)", "equivalent_wavevectors": 2, "frequency_cm-1": 32, "speed_km_per_s": 4.5, "lifetime_ps": 44, "percent_of_heat": 2.0}, {"branch": 2, "at": "q = (0, 1/11, 0)", "equivalent_wavevectors": 2, "frequency_cm-1": 32, "speed_km_per_s": 4.3, "lifetime_ps": 42, "percent_of_heat": 1.8}, {"branch": 2, "at": "q = (1/11, 0, −1/9)", "equivalent_wavevectors": 2, "frequency_cm-1": 33, "speed_km_per_s": 4.5, "lifetime_ps": 37, "percent_of_heat": 1.8}, {"branch": 3, "at": "q = (1/11, 0, 0)", "equivalent_wavevectors": 2, "frequency_cm-1": 62, "speed_km_per_s": 7.5, "lifetime_ps": 14, "percent_of_heat": 1.7}, {"branch": 3, "at": "q = (1/11, −1/11, 0)", "equivalent_wavevectors": 2, "frequency_cm-1": 63, "speed_km_per_s": 8.1, "lifetime_ps": 10, "percent_of_heat": 1.6}, {"branch": 3, "at": "q = (−1/11, 1/11, 1/9)", "equivalent_wavevectors": 2, "frequency_cm-1": 65, "speed_km_per_s": 7.4, "lifetime_ps": 12, "percent_of_heat": 1.4}, {"branch": 3, "at": "q = (0, 1/11, −1/9)", "equivalent_wavevectors": 2, "frequency_cm-1": 63, "speed_km_per_s": 7.2, "lifetime_ps": 12, "percent_of_heat": 1.3}], "heat_capacity_weighted_anharmonic_linewidth_percent_of_frequency": 2.2, "cubic_forces_at_classical_thermal_displacements_percent_of_harmonic": 18, "four_phonon_percent_of_heat_carrying_phonons_scattering": 8, "tunnelling_percent_of_conductivity": 6}, "ground_state": {"method": "r²SCAN+U", "program": "dft", "energy_above_hull_meV_per_atom": 0, "magnetic_order": "antiferromagnetic"}, "notes_on_the_results": {"notes": ["The direction of the lowest principal value lies 2° from the normal to a and b.", "The conductivity would be 8% higher without four-phonon scattering, and 1% higher in the relaxation-time approximation.", "Our own correction for the longest sound waves, which phono3py's mesh samples poorly, gives 11% of the conductivity.", "The grains' walls are taken to scatter every phonon. The conductivity in grains includes 0.40 W/(m K) of tunnelling, which was calculated again with the walls' scattering added to the modes' widths. The values by axis within one grain include tunnelling.", "Tunnelling isn't calculated again for the mean values without four-phonon scattering and with one isotope of each element, but is held at 0.40 W/(m K).", "By the fitted force constants, the lowest optical mode at Γ is 186 cm⁻¹, with 50% of its kinetic energy on Fe, 27% on O (20% on O3) and 22% on Sn; and the lowest mode of the waves that double the cell, at q = (0, 0, 1/2), is 73 cm⁻¹, moving the atoms mostly along b, with 56% of its kinetic energy on Sn and 36% on O (12% on O3 and 12% on O2). A mode can be low because its atoms are heavy, so these shares needn't show which atom is held most loosely.", "A separate calculation of its harmonic spectrum, by frozen waves, found no imaginary mode at its own wavevectors.", "The remaining notes are on the crystal's structure and ground state.", "The crystal's relaxation began in space group R-3 with 10 atoms in the primitive cell, and didn't keep that symmetry."]}, "run_times": {"this_property": ["Drawing of randomly displaced supercells: 3 s on 4 vCPUs (AMD EPYC).", "r²SCAN+U single point, 5 runs (spin-polarised): from 3.6 min (60 atoms, 2×2×2 k-mesh) to 9.9 min (100 atoms, 2×2×2 k-mesh) on 4 vCPUs, summing to 34 min.", "r²SCAN+U single point (60 atoms, 18 k-points, spin-polarised): 5 s on one H100 GPU.", "r²SCAN+U single point, 3 runs (100 atoms, spin-polarised): from 3.5 min (2×2×2 k-mesh) to 8.2 min (12 k-points) on 16 vCPUs (AMD EPYC), summing to 16 min.", "r²SCAN+U single point, 54 runs (spin-polarised): from 29 s (60 atoms, 6 k-points) to 6.5 min (100 atoms, 12 k-points) on 16 vCPUs (AMD EPYC), summing to 1.8 h.", "r²SCAN+U single point, 10 runs (spin-polarised): from 7.2 min (60 atoms, 6 k-points) to 30 min (100 atoms, 4 k-points) on 16 vCPUs (AMD EPYC), summing to 3.3 h.", "r²SCAN+U single point (100 atoms, 2×2×2 k-mesh, spin-polarised): 26 min on 32 vCPUs (AMD EPYC).", "r²SCAN+U single point, with its SCF unconverged (100 atoms, 2×2×2 k-mesh, spin-polarised): 12 min on 16 vCPUs (AMD EPYC).", "PBEsol+U single point, 5 runs (20 atoms, spin-polarised): from 6 s (32 k-points, light settings) to 67 s (200 k-points) on 4 vCPUs, summing to 2.2 min.", "PBEsol+U search for the lowest filling of the orbitals, 2 runs (20 atoms, 18 k-points, spin-polarised, light settings): 9 to 23 s each on 4 vCPUs.", "PBEsol+U relaxation (20 atoms, 48 k-points, spin-polarised, 6 steps): 38 s on 4 vCPUs (Intel Xeon Platinum 8488C).", "PBEsol+U single point with band energies (20 atoms, 200 k-points, bands at 186 k-points, spin-polarised): 24 s on 16 vCPUs (Intel Xeon).", "PBEsol+U single point with band energies (20 atoms, 200 k-points, bands at 14 k-points, spin-polarised): 27 s on 4 vCPUs (AMD EPYC 9R45).", "PBEsol+U DFPT permittivity and Born charges with their ground state (20 atoms, 72 k-points, 288-point k-mesh for the field's response in a reduced basis, spin-polarised): 3.9 min on 16 vCPUs (AMD EPYC).", "phono3py and FourPhonon, phonon Boltzmann transport with three-phonon scattering and randomly sampled four-phonon processes, after a fit of force constants to given forces (10 atoms, 1,089 three-phonon q-points): 16 min on 16 vCPUs (AMD EPYC).", "Together these used 112 vCPU-hours and 5 s of an H100."]}}